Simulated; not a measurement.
{"formula": "UIBr2", "space_group": "Cmcm", "property": "magnetic ground state among collinear orders", "method": {"name": "r²SCAN+rVV10", "program": "dft", "known_error": "On compounds of Ce, Yb and the actinides in our tests, it told rightly whether a magnet has a net moment or is an antiferromagnet in 29 of 41, and gave moments to 30 of 43 that have no magnetic order. Its competing phases and elements may have used any of our builds. Put on one zero, their energies agreed within 0.13 meV per atom in nine of ten, but about one magnetic run in fifty ended in another state."}, "notes": ["The moments are spins alone, and a site's is that within a sphere whose radius is about 0.4 of its atom's shortest bond.", "The values with spin–orbit coupling rest on a further run, with no atom moved and the spins started along c. All the others leave it out. A small change in an actinide's spin doesn't show that the coupling matters little.", "A partly filled 5f shell has several states in r²SCAN, and a calculation can end in one that is up to 0.1 eV per atom above the lowest, with another gap and another ranking of the magnetic orders.", "The moments on uranium are the spins alone, without the orbital moment, which opposes the spin and is usually as large or larger. The real moments on uranium, and their order, may be quite different, or they may vanish.", "r²SCAN puts the filled 5f levels of uranium too high and the empty ones too low, so the real gap may be much wider than r²SCAN's, as it was by 1.5 to 2 eV in our tests of three dioxides.", "With spin–orbit coupling a gap in r²SCAN+rVV10 is usually too narrow, so it needn't be nearer the real one than the gap without."], "caution": "Some of these results are doubtful; see the notes after them.", "structure": {"cell": {"a": 4.258, "b": 13.174, "c": 9.227}, "sites": [["U", "4c", 0, 0.2431, 0.25], ["I", "4c", 0, 0.5661, 0.25], ["Br", "8f", 0, 0.1527, 0.5659]], "relaxed_in": "r²SCAN+rVV10", "starting_structure": "a calculated one from the Alexandria database"}, "values": {"magnetic_order": "ferromagnetic", "kind_of_order_is_decided_in_this_method": false, "net_moment_μB_per_formula_unit": 3.0, "magnetisation_T": 0.27, "site_moments_μB": {"U": 2.8}, "with_spin_orbit": {"sizes_of_spin_moments_μB": {"U": 2.69}, "net_spin_moment_μB_per_formula_unit": 2.9}, "without_it_on_the_same_k_points": {"sizes_of_spin_moments_μB": {"U": 2.8}, "net_spin_moment_μB_per_formula_unit": 3.0}}, "ground_state": {"method": "r²SCAN+rVV10", "program": "dft", "energy_above_hull_meV_per_atom": 9}, "notes_on_the_results": {"notes": ["By their coarse meshes of k-points, the list's energies can be several meV off.", "The magnetic order is undecided, since the lowest states are too close to rank with confidence. One of them has opposed spins and no net moment, and the values are for another.", "This is the lowest state found from 14 collinear starts. The list's distances and energies, per U, are from rougher runs with fewer k-points, on the structure relaxed from parallel spins. With the full k-points, and relaxed only where that promised a gain, the best other state lies 0.4 meV per U higher. The gap depends on the order: in r²SCAN+rVV10 and on the same k-points, another state, with opposed spins and no net moment, has a gap that is 0.17 eV wider. In the rougher runs, an opposed order at +1.1 meV per U has a gap in r²SCAN+rVV10 that is 0.38 eV wider than parallel spins'. The list leaves out further states, from +17.2 up."]}}